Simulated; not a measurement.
{"formula": "Y2Au2Sn3", "space_group": "Cmcm", "property": "Mössbauer parameters", "of": {"nucleus": "197Au"}, "method": {"name": "r²SCAN", "program": "dft", "known_error": "Those of linear gold(I) were 11 to 38% too small, and those of square-planar gold(III) up to 1.9 mm/s off, most of all where the measured one is near zero."}, "notes": ["Spin–orbit coupling is left out, which can move the gradients at and beside Au and Sn. In our tests it moved some heavy elements' by next to nothing, and Bi's in Bi₂Se₃ by over half.", "The line was fitted to shifts from −1.47 to +2.45 mm/s, so one outside that range may be further off.", "The remaining notes are on the crystal's structure and ground state.", "r²SCAN puts grey tin, the reference for Sn, about 0.1 eV per atom too far below white tin, the metal (against the real difference in Mehl et al., arXiv:2010.07168). So a metal's formation energy can be about 0.1 eV too high for each Sn atom, as our fit to measured intermetallics also finds, with a wide scatter. That changes its energy above the hull only where elemental Sn is a competing phase."], "caution": "The crystal's structure or ground state is in some doubt; see the notes after the results.", "values": {"sites": {"Au": {"isomer_shift_mm_per_s": null, "quadrupole_splitting_mm_per_s": 1.97, "Vzz_1e21_V_per_m2": 18.5, "asymmetry": 0.21, "Vzz_axis": "along c"}}}, "structure": {"cell": {"a": 4.677, "b": 21.062, "c": 6.739}, "sites": [["Y", "4c", 0, 0.0235, 0.25], ["Y", "4c", 0, 0.8415, 0.25], ["Au", "8f", 0, 0.2905, 0.4891], ["Sn", "4c", 0, 0.1791, 0.25], ["Sn", "8f", 0, 0.4251, 0.0278]], "relaxed_in": "r²SCAN", "starting_structure": "a guess, made by putting other elements into a known structure and scaling its cell"}, "ground_state": {"method": "r²SCAN", "program": "dft", "energy_above_hull_meV_per_atom": 183, "magnetic_order": "none"}, "notes_on_the_results": {"notes": ["The parameters are for atoms at rest. Velocities are for the γ ray of 77.3 keV. The splitting has the sign of eQVzz, for the ground level's tabulated quadrupole moment Q of +547 mb (Stone, IAEA, INDC(NDS)-0833, 2021).", "At Au the isomer shift comes out as +3.42 mm/s.", "By Löwdin's projections in the DFT code, Au's d orbitals hold 9.64 electrons, and dxy + dx²−y² − (dxz + dyz)/2 − dz² is −0.04, with z along the axis of Vzz. These counts move charge from anions to cations, so they compare only between sites with like neighbours, and to about 0.03 electron. A positive imbalance makes Vzz more positive, but uneven p orbitals, which aren't counted, often outweigh it.", "The isomer shift is against a source in Pt, from the density at the nucleus by a straight line that is fitted to the measured shifts of 12 sites. It misses those by nearly a fifth of their range, so the shift isn't given as a value.", "The remaining notes are on the crystal's structure and ground state.", "The crystal's relaxation moved far from the starting structure."]}, "run_times": {"this_property": ["r²SCAN single point with electric field gradients (14 atoms, 560 k-points): 2.0 min on 4 vCPUs (Intel Xeon).", "r²SCAN single point with electric field gradients on a coarser k-mesh as a check (14 atoms, 288 k-points): 64 s on 4 vCPUs (Intel Xeon).", "r²SCAN single point (14 atoms, 288 k-points): 36 s on 16 vCPUs (Intel Xeon).", "Together these used 22 vCPU-minutes."]}}